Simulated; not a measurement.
{"formula": "ScZrNiCu", "space_group": "Amm2", "property": "Bader charges", "method": {"name": "r²SCAN, with Bader's analysis of the density", "program": "our DFT code", "known_error": "In our tests on over 100 crystals, our DFT code's and VASP's mean charges of an element differed by 0.01 e in the median, and by about 0.3 e at most, in perchlorates, where our DFT code's match a calculation with all the electrons."}, "notes": ["A Bader charge is not an oxidation state: in a salt it's usually smaller, and in an alloy it also counts how the atoms share the space.", "Our own script averages the atoms' charges, and gives any maximum of the density on a bond between two like atoms of a non-metal or metalloid to those atoms.", "Electrons between the atoms, as in an electride, count as an atom's unless the density has a maximum there."], "structure": {"cell": {"a": 4.103, "b": 3.264, "c": 10.103}, "sites": [["Sc", "2a", 0, 0, 0], ["Zr", "2b", 0.5, 0, 0.2798], ["Ni", "2a", 0, 0, 0.7225], ["Cu", "2b", 0.5, 0, 0.5622]], "relaxed_in": "r²SCAN", "starting_structure": "a calculated one from the Alexandria database"}, "values": {"mean_charges_e": {"Sc": 1.52, "Zr": 1.35, "Ni": -1.52, "Cu": -1.35}, "mean_basin_volumes_Å3": {"Sc": 11.4, "Zr": 15.8, "Ni": 20.3, "Cu": 20.2}}, "ground_state": {"method": "r²SCAN", "program": "our DFT code", "energy_above_hull_meV_per_atom": 39, "magnetic_order": "none"}, "run_times": {"this_property": ["Our DFT code, r²SCAN single point with Bader charges (4 atoms, 3,072 k-points): 49 s on 4 vCPUs (Intel Xeon)."]}}